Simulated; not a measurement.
{"material": "monolayer GeS on Ru(0001)", "family": "contacts to monolayer semiconductors", "design": {"channel": "GeS", "contact": "Ru", "face": null}, "system": "monolayer GeS on Ru(0001)", "channel": "GeS", "contact": "Ru", "contact_structure": "hcp", "contact_face": "(0001)", "method": "One unstrained sheet on a slab of the contact, relaxed in r²SCAN+rVV10 by our DFT code, with 0.1 eV of Gaussian smearing, from a structure that the learned potential PET-MAD had chosen and relaxed. The free sheet's HSE06 band edges, with spin–orbit shifts from r²SCAN in VASP, are placed by the electrostatic potential at the sheet's innermost atoms. The values are the cells' weighted mean.", "check_against_measurements": {"summary": "Against published spectra of 18 monolayers on clean conductors (such as those of Bruix et al.), hole barriers were 0.20 eV off (root mean square, and 0.64 at worst), and the change from one channel to another 0.13 eV off, while three monolayer transistors' electron barriers (Xing et al. and Liu et al.) were 0.16 to 0.63 eV under the calculated ones. The change from one contact to another is much less sure: in those spectra it was 0.23 eV off, no better than predicting no change (0.20), and in devices, mostly of thicker flakes that were calculated as one sheet, it was 0.34 eV off against 0.42, a gain that rests on one laboratory's series, with only 5 of 14 large calculated changes measured at half their size or more. One more measured contact gave no result, as its relaxation didn't settle. A later comparison, with one spectrum each of MoSSe, WSSe, PtTe₂, phosphorene, arsenene and PbI₂ (such as that of Sakano et al.), was worse: their hole barriers were 0.38 eV off (0.73 for phosphorene), and a change of channel 0.41 eV, against 0.73 for predicting none. Beyond those, only the dichalcogenides of Mo and W, PtSe₂, InSe and GaSe were compared. The other properties, the metallic compounds and most of the other contacts weren't.", "properties": {"electron barrier": {"bar": "missed, with an error of 0.23 eV in a change of contact in spectra, against 0.20 for predicting no change, though it met the bar in devices and, over all the spectra, for a change of channel", "least_change_taken_as_resolved": "0.45 eV"}, "hole barrier": {"bar": "missed, with an error of 0.23 eV in a change of contact in spectra, against 0.20 for predicting no change, though it met the bar in devices and, over all the spectra, for a change of channel", "least_change_taken_as_resolved": "0.45 eV"}}, "failed": {"a barrier's change between two contacts, against spectra": "an error in a change of 0.23 eV, against a bar of 0.40 and 0.20 for predicting no change, though it beat that against devices"}}, "limits": "This is an ideal, clean and static contact to an undoped sheet, unlike a metal that is evaporated straight onto one. The free sheet's edges are moved rigidly, which leaves out the contact's screening of the gap and the mixing of their states. Barriers read from transistors can be far lower. Only pure Fe, Co and Ni have spin, and no charge density wave is looked for, though a contact's free top layer can relax into one. The sheet can shift one thin slab's work function by up to about 0.3 eV.", "caution": "Some of these results are doubtful; see the notes after them.", "definitions": "The electron barrier is the sheet's conduction edge less the Fermi level, and the hole barrier the Fermi level less its valence edge. The spacing is between the two facing planes of atoms. The work of separation parts the two without letting either relax.", "free_sheet": {"structure": "puckered", "lattice_A": [3.532, 4.607], "ionisation_energy_eV": 5.555, "electron_affinity_eV": 3.155}, "values": {"electron_barrier_eV": 0.79, "hole_barrier_eV": 1.609, "work_function_of_slab_underside_eV": 5.212, "vacuum_level_change_on_adding_sheet_eV": -1.135, "rigid_work_of_separation_J_per_m2": 1.923, "spacing_between_outer_planes_A": 2.177}, "cells": [{"contact_thickness": "5 planes", "contact_strains": [-0.0136, -0.0174], "area_A2": 48.82, "weight": 0.5, "values": {"electron_barrier_eV": 0.815, "hole_barrier_eV": 1.585, "work_function_of_slab_underside_eV": 5.213, "vacuum_level_change_on_adding_sheet_eV": -1.112, "rigid_work_of_separation_J_per_m2": 1.948, "spacing_between_outer_planes_A": 2.174}, "largest_force_eV_per_A": 0.027, "structure_from_learned_potential": {"cell_A": [[0.0, 4.607, 0.0], [-10.597, 0.0, 0.0], [0.0, 0.0, 27.467]], "symbols": ["Ge", "Ge", "S", "S", "Ge", "Ge", "S", "S", "Ge", "Ge", "S", "S", "Ru", "Ru", "Ru", "Ru", "Ru", "Ru", "Ru", "Ru", "Ru", "Ru", "Ru", "Ru", "Ru", "Ru", "Ru", "Ru", "Ru", "Ru", "Ru", "Ru", "Ru", "Ru", "Ru", "Ru", "Ru", "Ru", "Ru", "Ru", "Ru", "Ru", "Ru", "Ru", "Ru", "Ru", "Ru", "Ru", "Ru", "Ru", "Ru", "Ru"], "positions_A": [[-8.336, -0.659, 17.786], [-6.623, 1.614, 20.467], [-8.391, 0.04, 20.132], [-6.621, 2.337, 18.112], [-4.903, -0.66, 17.787], [-3.105, 1.654, 20.334], [-4.853, 0.039, 20.135], [-3.171, 2.37, 17.999], [-1.329, -0.513, 17.533], [0.456, 1.656, 20.324], [-1.322, 0.108, 19.903], [0.524, 2.374, 17.988], [-1.322, 2.304, 15.464], [0.003, 0.018, 15.478], [-3.945, 2.291, 15.533], [-2.65, 0.02, 15.478], [-6.62, 2.284, 15.541], [-5.295, 0.024, 15.503], [-9.296, 2.29, 15.532], [-7.949, 0.022, 15.502], [-1.325, 0.768, 13.417], [0.0, 3.071, 13.417], [-3.974, 0.768, 13.417], [-2.649, 3.071, 13.417], [-6.623, 0.768, 13.417], [-5.299, 3.071, 13.417], [-9.273, 0.768, 13.417], [-7.948, 3.071, 13.417], [-1.325, 2.303, 11.247], [0.0, 0.0, 11.247], [-3.974, 2.303, 11.247], [-2.649, 0.0, 11.247], [-6.623, 2.303, 11.247], [-5.299, 0.0, 11.247], [-9.273, 2.303, 11.247], [-7.948, 0.0, 11.247], [-1.325, 0.768, 9.077], [0.0, 3.071, 9.077], [-3.974, 0.768, 9.077], [-2.649, 3.071, 9.077], [-6.623, 0.768, 9.077], [-5.299, 3.071, 9.077], [-9.273, 0.768, 9.077], [-7.948, 3.071, 9.077], [-1.325, 2.303, 7.0], [0.0, 0.0, 7.0], [-3.974, 2.303, 7.0], [-2.649, 0.0, 7.0], [-6.623, 2.303, 7.0], [-5.299, 0.0, 7.0], [-9.273, 2.303, 7.0], [-7.948, 0.0, 7.0]]}, "structure_after_dft": {"cell_A": [[0.0, 4.607, 0.0], [-10.597, 0.0, 0.0], [0.0, 0.0, 27.467]], "symbols": ["Ge", "Ge", "S", "S", "Ge", "Ge", "S", "S", "Ge", "Ge", "S", "S", "Ru", "Ru", "Ru", "Ru", "Ru", "Ru", "Ru", "Ru", "Ru", "Ru", "Ru", "Ru", "Ru", "Ru", "Ru", "Ru", "Ru", "Ru", "Ru", "Ru", "Ru", "Ru", "Ru", "Ru", "Ru", "Ru", "Ru", "Ru", "Ru", "Ru", "Ru", "Ru", "Ru", "Ru", "Ru", "Ru", "Ru", "Ru", "Ru", "Ru"], "positions_A": [[-8.348, -0.755, 17.759], [-6.624, 1.53, 20.428], [-8.381, -0.044, 20.131], [-6.624, 2.255, 18.063], [-4.899, -0.755, 17.759], [-3.121, 1.573, 20.274], [-4.866, -0.043, 20.131], [-3.17, 2.302, 17.931], [-1.326, -0.418, 17.494], [0.472, 1.573, 20.273], [-1.325, 0.032, 19.854], [0.521, 2.301, 17.93], [-1.325, 2.3, 15.461], [0.011, 0.009, 15.473], [-3.948, 2.277, 15.522], [-2.66, 0.009, 15.473], [-6.624, 2.263, 15.53], [-5.3, -0.001, 15.494], [-9.299, 2.277, 15.522], [-7.947, -0.001, 15.494], [-1.325, 0.768, 13.411], [0.0, 3.071, 13.411], [-3.974, 0.768, 13.411], [-2.649, 3.071, 13.411], [-6.623, 0.768, 13.411], [-5.299, 3.071, 13.411], [-9.273, 0.768, 13.411], [-7.948, 3.071, 13.411], [-1.325, 2.303, 11.252], [0.0, 0.0, 11.252], [-3.974, 2.303, 11.252], [-2.649, 0.0, 11.252], [-6.623, 2.303, 11.252], [-5.299, 0.0, 11.252], [-9.273, 2.303, 11.252], [-7.948, 0.0, 11.252], [-1.325, 0.768, 9.097], [0.0, 3.071, 9.097], [-3.974, 0.768, 9.097], [-2.649, 3.071, 9.097], [-6.623, 0.768, 9.097], [-5.299, 3.071, 9.097], [-9.273, 0.768, 9.097], [-7.948, 3.071, 9.097], [-1.325, 2.303, 7.028], [0.0, 0.0, 7.028], [-3.974, 2.303, 7.028], [-2.649, 0.0, 7.028], [-6.623, 2.303, 7.028], [-5.299, 0.0, 7.028], [-9.273, 2.303, 7.028], [-7.948, 0.0, 7.028]]}}, {"contact_thickness": "6 planes", "contact_strains": [-0.0136, -0.0174], "area_A2": 48.82, "weight": 0.5, "values": {"electron_barrier_eV": 0.765, "hole_barrier_eV": 1.634, "work_function_of_slab_underside_eV": 5.21, "vacuum_level_change_on_adding_sheet_eV": -1.158, "rigid_work_of_separation_J_per_m2": 1.898, "spacing_between_outer_planes_A": 2.179}, "largest_force_eV_per_A": 0.033, "structure_from_learned_potential": {"cell_A": [[0.0, 4.607, 0.0], [-10.597, 0.0, 0.0], [0.0, 0.0, 29.619]], "symbols": ["Ge", "Ge", "S", "S", "Ge", "Ge", "S", "S", "Ge", "Ge", "S", "S", "Ru", "Ru", "Ru", "Ru", "Ru", "Ru", "Ru", "Ru", "Ru", "Ru", "Ru", "Ru", "Ru", "Ru", "Ru", "Ru", "Ru", "Ru", "Ru", "Ru", "Ru", "Ru", "Ru", "Ru", "Ru", "Ru", "Ru", "Ru", "Ru", "Ru", "Ru", "Ru", "Ru", "Ru", "Ru", "Ru", "Ru", "Ru", "Ru", "Ru", "Ru", "Ru", "Ru", "Ru", "Ru", "Ru", "Ru", "Ru"], "positions_A": [[-12.852, 3.947, 19.94], [-11.054, 6.261, 22.486], [-12.801, 4.645, 22.289], [-11.12, 6.978, 20.151], [-9.278, 4.095, 19.686], [-7.492, 6.264, 22.476], [-9.27, 4.715, 22.055], [-7.424, 6.981, 20.14], [-5.686, 3.948, 19.94], [-3.974, 6.22, 22.619], [-5.742, 4.646, 22.286], [-3.972, 6.943, 20.263], [-1.296, 2.291, 17.685], [-0.001, 0.019, 17.631], [-3.971, 2.283, 17.693], [-2.646, 0.023, 17.656], [-6.646, 2.29, 17.684], [-5.3, 0.022, 17.654], [-9.27, 2.304, 17.616], [-7.945, 0.018, 17.631], [-1.325, 0.768, 15.57], [0.0, 3.071, 15.57], [-3.974, 0.768, 15.57], [-2.649, 3.071, 15.57], [-6.623, 0.768, 15.57], [-5.299, 3.071, 15.57], [-9.273, 0.768, 15.57], [-7.948, 3.071, 15.57], [-1.325, 2.303, 13.394], [0.0, 0.0, 13.394], [-3.974, 2.303, 13.394], [-2.649, 0.0, 13.394], [-6.623, 2.303, 13.394], [-5.299, 0.0, 13.394], [-9.273, 2.303, 13.394], [-7.948, 0.0, 13.394], [-1.325, 0.768, 11.251], [0.0, 3.071, 11.251], [-3.974, 0.768, 11.251], [-2.649, 3.071, 11.251], [-6.623, 0.768, 11.251], [-5.299, 3.071, 11.251], [-9.273, 0.768, 11.251], [-7.948, 3.071, 11.251], [-1.325, 2.303, 9.075], [0.0, 0.0, 9.075], [-3.974, 2.303, 9.075], [-2.649, 0.0, 9.075], [-6.623, 2.303, 9.075], [-5.299, 0.0, 9.075], [-9.273, 2.303, 9.075], [-7.948, 0.0, 9.075], [-1.325, 0.768, 7.0], [0.0, 3.071, 7.0], [-3.974, 0.768, 7.0], [-2.649, 3.071, 7.0], [-6.623, 0.768, 7.0], [-5.299, 3.071, 7.0], [-9.273, 0.768, 7.0], [-7.948, 3.071, 7.0]]}, "structure_after_dft": {"cell_A": [[0.0, 4.607, 0.0], [-10.597, 0.0, 0.0], [0.0, 0.0, 29.619]], "symbols": ["Ge", "Ge", "S", "S", "Ge", "Ge", "S", "S", "Ge", "Ge", "S", "S", "Ru", "Ru", "Ru", "Ru", "Ru", "Ru", "Ru", "Ru", "Ru", "Ru", "Ru", "Ru", "Ru", "Ru", "Ru", "Ru", "Ru", "Ru", "Ru", "Ru", "Ru", "Ru", "Ru", "Ru", "Ru", "Ru", "Ru", "Ru", "Ru", "Ru", "Ru", "Ru", "Ru", "Ru", "Ru", "Ru", "Ru", "Ru", "Ru", "Ru", "Ru", "Ru", "Ru", "Ru", "Ru", "Ru", "Ru", "Ru"], "positions_A": [[-12.847, 3.85, 19.908], [-11.071, 6.185, 22.439], [-12.816, 4.572, 22.276], [-11.115, 6.92, 20.102], [-9.274, 4.164, 19.647], [-7.478, 6.185, 22.438], [-9.274, 4.651, 22.008], [-7.434, 6.919, 20.101], [-5.701, 3.85, 19.907], [-3.976, 6.14, 22.583], [-5.733, 4.572, 22.276], [-3.975, 6.866, 20.218], [-1.3, 2.272, 17.666], [-0.009, 0.005, 17.618], [-3.974, 2.258, 17.677], [-2.65, 0.001, 17.641], [-6.648, 2.272, 17.666], [-5.298, 0.001, 17.641], [-9.273, 2.301, 17.604], [-7.938, 0.005, 17.618], [-1.325, 0.768, 15.561], [0.0, 3.071, 15.561], [-3.974, 0.768, 15.561], [-2.649, 3.071, 15.561], [-6.623, 0.768, 15.561], [-5.299, 3.071, 15.561], [-9.273, 0.768, 15.561], [-7.948, 3.071, 15.561], [-1.325, 2.303, 13.415], [0.0, 0.0, 13.415], [-3.974, 2.303, 13.415], [-2.649, 0.0, 13.415], [-6.623, 2.303, 13.415], [-5.299, 0.0, 13.415], [-9.273, 2.303, 13.415], [-7.948, 0.0, 13.415], [-1.325, 0.768, 11.24], [0.0, 3.071, 11.24], [-3.974, 0.768, 11.24], [-2.649, 3.071, 11.24], [-6.623, 0.768, 11.24], [-5.299, 3.071, 11.24], [-9.273, 0.768, 11.24], [-7.948, 3.071, 11.24], [-1.325, 2.303, 9.101], [0.0, 0.0, 9.101], [-3.974, 2.303, 9.101], [-2.649, 0.0, 9.101], [-6.623, 2.303, 9.101], [-5.299, 0.0, 9.101], [-9.273, 2.303, 9.101], [-7.948, 0.0, 9.101], [-1.325, 0.768, 7.027], [0.0, 3.071, 7.027], [-3.974, 0.768, 7.027], [-2.649, 3.071, 7.027], [-6.623, 0.768, 7.027], [-5.299, 3.071, 7.027], [-9.273, 0.768, 7.027], [-7.948, 3.071, 7.027]]}}], "notes_on_the_results": {"notes": ["a bond in the sheet has changed by over 10%, so the barriers only say where the free sheet's edges would lie"]}, "run_times": ["starting structure from the learned potential PET-MAD, 2 runs (52 to 60 atoms): 66 to 72 s each on 16 vCPUs (AMD EPYC).", "r²SCAN+rVV10 relaxation in our DFT code, 2 runs (52 to 60 atoms): 157 to 225 s each on 16 vCPUs (AMD EPYC).", "r²SCAN+rVV10 single point in our DFT code, 2 runs (52 to 60 atoms): 110 to 171 s each on 16 vCPUs (AMD EPYC, Intel Xeon).", "r²SCAN+rVV10 single points on the whole and its two parts in our DFT code, 2 runs (52 to 60 atoms): 114 to 154 s each on 16 vCPUs (AMD EPYC)."]}